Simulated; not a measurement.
{"formula": "La3CuGa3", "space_group": "C2/m", "property": "Bader charges", "method": {"name": "r²SCAN, with Bader's analysis of the density", "program": "our DFT code", "known_error": "In our tests on over 100 crystals, our DFT code's and VASP's mean charges of an element differed by 0.01 e in the median, and by about 0.3 e at most, in perchlorates, where our DFT code's match a calculation with all the electrons."}, "notes": ["Sites are numbered by element in the order of the structure's list, and are given only where an element's atoms differ by 0.05 e or more.", "A Bader charge is not an oxidation state: in a salt it's usually smaller, and in an alloy it also counts how the atoms share the space.", "Our own script averages the atoms' charges, and gives any maximum of the density on a bond between two like atoms of a non-metal or metalloid to those atoms.", "Electrons between the atoms, as in an electride, count as an atom's unless the density has a maximum there."], "structure": {"cell": {"a": 11.012, "b": 4.557, "c": 15.055, "beta": 110.23}, "sites": [["La", "4i", 0.0256, 0, 0.2671], ["La", "4i", 0.1798, 0, 0.5772], ["La", "4i", 0.3233, 0, 0.8901], ["Cu", "4i", 0.3764, 0, 0.1113], ["Ga", "4i", 0.0793, 0, 0.9546], ["Ga", "4i", 0.321, 0, 0.2689], ["Ga", "4i", 0.4706, 0, 0.5768]], "relaxed_in": "r²SCAN", "starting_structure": "a calculated one from the Alexandria database"}, "values": {"mean_charges_e": {"La": 1.31, "Cu": -0.68, "Ga": -1.09}, "charges_of_unlike_sites_e": {"La1": 1.28, "La2": 1.25, "La3": 1.4, "Ga1": -0.76, "Ga2": -1.26, "Ga3": -1.24}, "mean_basin_volumes_Å3": {"La": 25.5, "Cu": 20.2, "Ga": 26.8}}, "ground_state": {"method": "r²SCAN", "program": "our DFT code", "energy_above_hull_meV_per_atom": 22, "magnetic_order": "none"}, "run_times": {"this_property": ["Our DFT code, r²SCAN single point with Bader charges (14 atoms, 288 k-points): 33 s on 16 vCPUs (AMD EPYC)."]}}